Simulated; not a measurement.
{"formula": "Li2UNpN4", "space_group": "I-4m2", "property": "effective masses", "method": {"name": "r²SCAN without spin–orbit coupling or phonons, as the bare bands' conductivity masses, averaged over each edge's carriers at 300 K", "program": "The DFT code and BoltzTraP2 26.3.1"}, "notes": ["A carrier's mass is the harmonic mean over directions.", "The distance to the next band is the least at one k-point, among the states within 0.1 eV of the edge.", "The masses are averaged over magnetic domains.", "The moments are held in their order, which a real crystal may have lost at 300 K. Another order, even of nearly the same energy, can halve or double a heavy mass.", "In reality an actinide's 5f bands are much changed by spin–orbit coupling and by correlation, which are left out, so the figures for any edge that is made of them are only a rough guide.", "The remaining notes are on the crystal's structure and ground state.", "A partly filled 5f shell has several states in r²SCAN, and a calculation can end in one that is up to 0.1 eV per atom above the lowest, with another gap and another ranking of the magnetic orders. In our tests against measurement, r²SCAN bound U₂N₃ too strongly, by 0.12 to 0.15 eV per atom, though it had UN's formation energy right.", "The ground state's moments on neptunium are the spins alone, without the orbital moments that spin–orbit coupling brings. The real moments on neptunium, and their order, may be quite different, or they may vanish.", "r²SCAN puts the filled 5f levels of neptunium too high and the empty ones too low, so the real gap may be much wider than r²SCAN's.", "The ground state's two gaps alone don't show whether spin–orbit coupling has inverted the bands.", "With spin–orbit coupling a gap in r²SCAN is usually too narrow, unless the bands are inverted, so it needn't be nearer the real one than the gap without.", "r²SCAN can choose the wrong magnetic order, or give one to a crystal that really has none."], "caution": "Some of these results are doubtful; see the notes after them.", "values": {"electron_mass_mₑ": 8.9, "electron_masses_by_direction_mₑ": {"in the ab plane": 8.1, "along c": 11}, "electron_density_of_states_mass_mₑ": 13, "effective_density_of_conduction_states_at_300_K_per_cm3": 1.2e+21, "distance_to_the_next_conduction_band_of_its_spin_eV": 0.0, "hole_mass_mₑ": 6.8, "hole_masses_by_direction_mₑ": {"in the ab plane": 5.5, "along c": 13}, "hole_density_of_states_mass_mₑ": 6.7, "effective_density_of_valence_states_at_300_K_per_cm3": 4.3e+20, "distance_to_the_next_valence_band_of_its_spin_eV": 0.02}, "structure": {"cell": {"a": 4.389, "c": 10.948}, "sites": [["Li", "2a", 0, 0, 0], ["Li", "2c", 0, 0.5, 0.25], ["U", "2b", 0, 0, 0.5], ["Np", "2d", 0, 0.5, 0.75], ["N", "4e", 0, 0, 0.2993], ["N", "4f", 0, 0.5, 0.5306]], "relaxed_in": "r²SCAN", "starting_structure": "a calculated one from the Alexandria database"}, "ground_state": {"method": "r²SCAN", "program": "dft", "energy_above_hull_meV_per_atom": 8, "magnetic_order": "antiferromagnetic"}, "notes_on_the_results": {"notes": ["Spin–orbit coupling, which is left out, takes much of r²SCAN's gap, so the real masses may be far from these, and even several times lighter.", "The gap of these bands, 0.65 eV, is well under HSE06's, 2.01, so their edges may be other states than the real ones, or have other shapes.", "The magnetic cell is twice as large as the crystal's primitive cell. That folds the bands, so the next band can be the same one, brought from another wavevector."], "on_the_method": {"known_error": "We have no test on magnets or on bands as narrow as its electrons' and holes', whose masses depend strongly on the functional, and whose real carriers often hop as small polarons."}}, "run_times": {"this_property": ["r²SCAN single point with band energies, 5 runs (16 atoms, 200 k-points, spin-polarised): from 23 s (bands at 12 k-points) to 2.5 min (bands at 320 k-points) on 16 vCPUs, summing to 6.8 min.", "BoltzTraP2, band interpolation and Boltzmann transport (16 atoms, 18 bands, 308 irreducible k-points): 9 s on 4 vCPUs (AMD EPYC).", "Together these used 1.8 vCPU-hours."]}}